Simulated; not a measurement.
{"formula": "In3SbS6", "space_group": "P2_1/m", "property": "Raman spectrum", "method": {"name": "harmonic modes at Γ, from force constants by displacements in r²SCAN+rVV10, and Born charges and Raman tensors by perturbation theory in r²SCAN, with Placzek's formula for a powder's areas at 532 nm and 300 K, off resonance", "program": "The DFT code, with our own scripts for the modes, their symmetries and their areas", "known_error": "In our tests on 40 insulators, half of 110 measured Raman lines were met within 1.4%, and nine in ten within 7%; none of those crystals had an imaginary mode at Γ."}, "notes": ["Strongest means of largest area. Widths aren't calculated, and a narrow line may stand taller.", "A mode whose frequency is imaginary or zero has no Raman strength.", "Only a few kinds of bond are examined in naming a mode's motion, so it may also stretch others.", "A negative frequency is an imaginary one.", "Wavevectors q are in the reciprocal axes of the conventional cell.", "The values leave out spin–orbit coupling.", "The remaining notes are on the crystal's structure and ground state.", "The gap in r²SCAN+rVV10 is typically 20 to 30% too narrow, by our tests."], "caution": "Some of these results are doubtful; see the notes after them.", "values": {"lines_allowed_by_symmetry": 30, "strongest_line_cm-1": null, "strongest_line_percent_of_area": null, "strongest_line_efficiency_1e-9_per_cm_per_sr": null, "total_efficiency_1e-9_per_cm_per_sr": null, "lines": [{"frequency_cm-1": -21, "symmetry": "Bg", "area_percent_of_strongest": null, "kinetic_energy_and_motion": "Sb 84%"}, {"frequency_cm-1": 43, "symmetry": "Ag", "area_percent_of_strongest": null, "kinetic_energy_and_motion": "In 77%, S 15%"}, {"frequency_cm-1": 48, "symmetry": "Bg", "area_percent_of_strongest": null, "kinetic_energy_and_motion": "In 74%, S 16%"}, {"frequency_cm-1": 53, "symmetry": "Ag", "area_percent_of_strongest": null, "kinetic_energy_and_motion": "In 60%, Sb 22%, S 18%"}, {"frequency_cm-1": 57, "symmetry": "Ag", "area_percent_of_strongest": null, "kinetic_energy_and_motion": "In 81%, S 17%"}, {"frequency_cm-1": 74, "symmetry": "Bg", "area_percent_of_strongest": null, "kinetic_energy_and_motion": "In 85%"}, {"frequency_cm-1": 75, "symmetry": "Bg", "area_percent_of_strongest": null, "kinetic_energy_and_motion": "In 79%, S 17%"}, {"frequency_cm-1": 82, "symmetry": "Ag", "area_percent_of_strongest": null, "kinetic_energy_and_motion": "In 64%, Sb 23%"}, {"frequency_cm-1": 110, "symmetry": "Ag", "area_percent_of_strongest": null, "kinetic_energy_and_motion": "In 52%, S 43%"}, {"frequency_cm-1": 111, "symmetry": "Ag", "area_percent_of_strongest": null, "kinetic_energy_and_motion": "Sb 40%, In 39%, S 21%"}, {"frequency_cm-1": 127, "symmetry": "Ag", "area_percent_of_strongest": null, "kinetic_energy_and_motion": "S 35%, Sb 34%, In 31%"}, {"frequency_cm-1": 133, "symmetry": "Ag", "area_percent_of_strongest": null, "kinetic_energy_and_motion": "Sb 46%, In 39%, S 15%"}, {"frequency_cm-1": 164, "symmetry": "Bg", "area_percent_of_strongest": null, "kinetic_energy_and_motion": "S 99%; stretches In–S"}, {"frequency_cm-1": 177, "symmetry": "Ag", "area_percent_of_strongest": null, "kinetic_energy_and_motion": "S 76%, In 24%"}, {"frequency_cm-1": 192, "symmetry": "Bg", "area_percent_of_strongest": null, "kinetic_energy_and_motion": "S 97%; stretches Sb–S and In–S"}, {"frequency_cm-1": 204, "symmetry": "Ag", "area_percent_of_strongest": null, "kinetic_energy_and_motion": "S 68%, In 32%"}, {"frequency_cm-1": 213, "symmetry": "Bg", "area_percent_of_strongest": null, "kinetic_energy_and_motion": "S 96%; stretches Sb–S"}, {"frequency_cm-1": 219, "symmetry": "Ag", "area_percent_of_strongest": null, "kinetic_energy_and_motion": "S 79%, In 18%; stretches In–S"}, {"frequency_cm-1": 228, "symmetry": "Ag", "area_percent_of_strongest": null, "kinetic_energy_and_motion": "S 87%; stretches In–S"}, {"frequency_cm-1": 247, "symmetry": "Bg", "area_percent_of_strongest": null, "kinetic_energy_and_motion": "S 80%, In 20%; stretches In–S"}, {"frequency_cm-1": 260, "symmetry": "Ag", "area_percent_of_strongest": null, "kinetic_energy_and_motion": "S 87%"}, {"frequency_cm-1": 263, "symmetry": "Bg", "area_percent_of_strongest": null, "kinetic_energy_and_motion": "S 87%; stretches In–S"}, {"frequency_cm-1": 268, "symmetry": "Ag", "area_percent_of_strongest": null, "kinetic_energy_and_motion": "S 85%; stretches In–S"}, {"frequency_cm-1": 285, "symmetry": "Bg", "area_percent_of_strongest": null, "kinetic_energy_and_motion": "S 89%; stretches In–S"}, {"frequency_cm-1": 289, "symmetry": "Ag", "area_percent_of_strongest": null, "kinetic_energy_and_motion": "S 91%; stretches In–S"}, {"frequency_cm-1": 290, "symmetry": "Ag", "area_percent_of_strongest": null, "kinetic_energy_and_motion": "S 93%"}, {"frequency_cm-1": 295, "symmetry": "Ag", "area_percent_of_strongest": null, "kinetic_energy_and_motion": "S 95%; stretches Sb–S and In–S"}, {"frequency_cm-1": 307, "symmetry": "Ag", "area_percent_of_strongest": null, "kinetic_energy_and_motion": "S 87%; stretches In–S"}, {"frequency_cm-1": 312, "symmetry": "Ag", "area_percent_of_strongest": null, "kinetic_energy_and_motion": "S 83%, In 16%; stretches In–S"}, {"frequency_cm-1": 358, "symmetry": "Ag", "area_percent_of_strongest": null, "kinetic_energy_and_motion": "S 90%; stretches In–S"}], "optical_modes_by_where_symmetry_allows_them": {"Raman": "20Ag + 10Bg", "infrared": "9Au + 18Bu"}, "mean_electronic_permittivity": 8.41}, "structure": {"cell": {"a": 10.661, "b": 3.86, "c": 12.474, "beta": 116.49}, "sites": [["In", "2e", 0.0292, 0.25, 0.1329], ["In", "2e", 0.2212, 0.25, 0.7125], ["In", "2e", 0.6216, 0.25, 0.4696], ["Sb", "2e", 0.4109, 0.25, 0.0915], ["S", "2e", 0.0138, 0.25, 0.7531], ["S", "2e", 0.3505, 0.25, 0.3913], ["S", "2e", 0.475, 0.25, 0.7447], ["S", "2e", 0.6463, 0.25, 0.0896], ["S", "2e", 0.8345, 0.25, 0.4341], ["S", "2e", 0.8371, 0.25, 0.9185]], "relaxed_in": "r²SCAN+rVV10", "starting_structure": "a calculated one from the Alexandria database"}, "ground_state": {"method": "r²SCAN+rVV10", "program": "dft", "energy_above_hull_meV_per_atom": 32, "magnetic_order": "none"}, "notes_on_the_results": {"notes": ["Its lines under 50 cm⁻¹ aren't counted among the strongest, in the shares or in the efficiencies. They lie close to the laser's own line, and their areas go nearly as the inverse square of an unsure frequency. As calculated, and in percent of the strongest line above 50 cm⁻¹, those areas are 23 at 43 and 14 at 48 cm⁻¹.", "By the unsettled areas, the line of largest area above 50 cm⁻¹, at 57 cm⁻¹ and of symmetry Ag, has an efficiency of 2747 × 10⁻⁹ per cm and steradian, and 12% of the area of all the lines above 50 cm⁻¹. Together, they have 22685 × 10⁻⁹ per cm and steradian.", "The line at 260 cm⁻¹ is 85% as strong as the strongest, so a small error could make them change places.", "No strongest line or area counts as a value, since the structure is unstable as calculated.", "In the vibration at 57 cm⁻¹, with the largest move of an atom taken as 0.1 Å, the first-order changes of length include −0.03 to +0.04 Å for In–S (2.48 to 2.95 Å long, and changing most at 2.95).", "For the three strongest lines above 50 cm⁻¹ by the unsettled areas, the sites with at least 15% of the kinetic energy are: In1 (40%), In3 (23%) and In2 (18%) in the Ag line at 57 cm⁻¹; S3 (51%) and S2 (17%) in the Ag line at 260 cm⁻¹; S5 (44%) in the Ag line at 268 cm⁻¹. An element's sites are numbered in the structure's order.", "With a least direct gap of only 1.88 eV in r²SCAN+rVV10, the Raman strengths are rough, and in our test a gap of 1.2 eV gave ZnO the wrong strongest line. They grow fast as a gap narrows, so any error in the gap shows in them, and a laser of 2.33 eV that is near the real gap, or above it, gives other strengths, by resonance.", "An imaginary frequency means that in r²SCAN+rVV10 the crystal would distort along that vibration. Moving the atoms along the vibration at 21i cm⁻¹ would lower the space group to P-1.", "An imaginary mode, Au at 7i cm⁻¹, isn't Raman-active, and so isn't among the lines.", "Its harmonic spectrum, by frozen waves, has a mode of 31i cm⁻¹ at q = (1/2, 0, 0), so the crystal may distort at 0 K, and all of this is for the undistorted structure."]}, "run_times": {"this_property": ["r²SCAN+rVV10 finite-difference Γ-point phonons with their ground state (20 atoms, 40 k-points): 4.1 min on 16 vCPUs (AMD EPYC).", "r²SCAN DFPT permittivity and Born charges with their ground state (20 atoms, 40 k-points, further k-points of its own for the field's response): 5.0 min on 4 vCPUs (Intel Xeon 6975P-C).", "r²SCAN DFPT Raman tensors and χ⁽²⁾ with their ground state (20 atoms, 36 k-points, 72-point k-mesh for the density and further k-points of its own for the field's response): 10 min on 16 vCPUs (Intel Xeon).", "Together these used 4.1 vCPU-hours."]}}